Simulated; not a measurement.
{"formula": "AgCu2TeS", "space_group": "P2_1/m", "property": "electric field gradients and quadrupole couplings", "method": {"name": "r²SCAN", "program": "dft", "known_error": "In our tests on 74 crystals, 83 quadrupole couplings of various elements lay typically 10% from the measured ones, and within 25% four times in five, though small ones can be far off."}, "notes": ["The gradients are for atoms at rest. Vzz is the tensor's principal value of largest size. A coupling is the size of eQVzz/h, for the isotope's tabulated quadrupole moment Q (Stone, IAEA, INDC(NDS)-0833, 2021). A site's number counts its element's sites in the structure's order.", "Spin–orbit coupling is left out, which can move the gradients at and beside Te. In our tests it moved some heavy elements' by next to nothing, and Bi's in Bi₂Se₃ by over half."], "caution": "Some of these results are doubtful; see the notes after them.", "structure": {"cell": {"a": 6.098, "b": 3.982, "c": 7.896, "beta": 91.88}, "sites": [["Ag", "2e", 0.1434, 0.25, 0.3661], ["Cu", "2e", 0.4934, 0.25, 0.6232], ["Cu", "2e", 0.5001, 0.25, 0.1427], ["Te", "2e", 0.7765, 0.25, 0.8975], ["S", "2e", 0.7246, 0.25, 0.3821]], "relaxed_in": "r²SCAN", "starting_structure": "a calculated one from the Alexandria database"}, "values": {"sites": {"Ag": {"Vzz_1e21_V_per_m2": -4.39, "asymmetry": 0.04}, "Cu1": {"Vzz_1e21_V_per_m2": 2.95, "asymmetry": 0.01, "Vzz_axis": "at 68° to its shortest bond (to S)", "isotope": "63Cu", "quadrupole_coupling_size_MHz": 15.7, "highest_NQR_line_MHz": 7.84}, "Cu2": {"Vzz_1e21_V_per_m2": -1.56, "asymmetry": 0.67, "Vzz_axis": "at 17° to its shortest bond (to S)", "isotope": "63Cu", "quadrupole_coupling_size_MHz": 8.32, "highest_NQR_line_MHz": 4.46}, "Te": {"Vzz_1e21_V_per_m2": -13.1, "asymmetry": 0.43}, "S": {"Vzz_1e21_V_per_m2": 1.73, "asymmetry": 0.19, "isotope": "33S", "quadrupole_coupling_size_MHz": 2.9, "highest_NQR_line_MHz": 1.46}}}, "ground_state": {"method": "r²SCAN", "program": "dft", "energy_above_hull_meV_per_atom": 65, "magnetic_order": "none"}, "notes_on_the_results": {"notes": ["By Löwdin's projections, Cu1's d orbitals hold 9.78 electrons, and dxy + dx²−y² − (dxz + dyz)/2 − dz² is +0.02, with z along the axis of Vzz; Cu2's d orbitals hold 9.75 electrons, and dxy + dx²−y² − (dxz + dyz)/2 − dz² is 0.00, with z along the axis of Vzz. These counts move charge from anions to cations, so they compare only between sites with like neighbours, and to about 0.03 electron. A positive imbalance makes Vzz more positive, but uneven p orbitals, which aren't counted, often outweigh it.", "At Ag, Te and S, a coarser mesh of k-points may change the gradient by up to a quarter, or by 0.04 × 10²¹ V/m² where it is small."]}, "run_times": {"this_property": ["r²SCAN single point with electric field gradients, 2 runs (10 atoms): 28 s (960 k-points) and 42 s (2,100 k-points) on 16 vCPUs (AMD EPYC).", "r²SCAN single point (10 atoms, 448 k-points): 17 s on 16 vCPUs (AMD EPYC).", "Together these used 23 vCPU-minutes."]}}